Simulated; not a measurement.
{"formula": "NiTa4S8", "space_group": "P6_3/mmc", "property": "relaxed structure and formation energy", "method": {"name": "r²SCAN", "program": "dft", "known_error": "On magnetic metals in our tests, it missed measured formation enthalpies by 0.08 eV per atom and volumes by 2% on average. Its competing phases and elements may have used any of our builds. Put on one zero, their energies agreed within 0.13 meV per atom in nine of ten, but about one magnetic run in fifty ended in another state."}, "notes": ["A learned potential took the relaxation's first steps, and DFT finished it. No distortion of lower symmetry was looked for, except any that an order of spins or orbitals brings, so the crystal may be unstable against one.", "The values with spin–orbit coupling rest on a further run, with no atom moved and the spins started along c. All the others leave it out.", "The hull is built from a list of measured and predicted phases of these elements, in the same method. Most of those were relaxed by a learned potential and then loosely by DFT, which in a few left the potential's cell as it was.", "In our tests the cohesive energies of 22 transition metals missed by 0.4 eV per atom on average, and a compound carries its elements' errors in proportion.", "The states at the Fermi level are averaged over about 0.1 eV.", "A label such as Ta1 counts that element's sites, in the structure's order.", "The formation energy is relative to ferromagnetic fcc Ni, bcc Ta and orthorhombic S₈.", "Without a U, r²SCAN can turn an insulating sulfide or selenide with moments into a metal, as r²SCAN did GaV₄S₈ in our tests, though most such metals had no gap in HSE06 either.", "r²SCAN can give a metal moments that are too large, or that the real one lacks, and can choose the wrong order."], "values": {"formation_energy_eV_per_atom": -1.171, "energy_above_hull_meV_per_atom": 0, "cohesive_energy_eV_per_atom": 5.79, "band_gap_eV": 0.0, "states_at_fermi_level_per_eV_per_atom": 0.27, "unenhanced_sommerfeld_coefficient_mJ_per_K2_per_mol_of_atoms": 0.63, "density_g_per_cm3": 7.47, "volume_Å3_per_atom": 17.77, "magnetic_order": "ferromagnetic", "kind_of_order_is_decided_in_this_method": true, "net_moment_μB_per_formula_unit": 1.78, "formation_energy_with_spin_orbit_eV_per_atom": -1.166, "band_gap_with_spin_orbit_eV": 0.0, "states_at_fermi_level_with_spin_orbit_per_eV_per_atom": 0.28, "dimensions_of_bonding": 3, "is_polar": false, "nearest_neighbours_Å": {"Ni–S": 2.42, "Ta–S": 2.44}, "neighbours": {"Ni": "6 S at 2.42 Å and 2 Ta at 3.01 Å [NiS₆ octahedron]", "Ta1": "6 S at 2.47 Å, 2 Ni at 3.01 Å and 6 Ta at 3.33 Å [TaS₆ trigonal prism]", "Ta2": "6 S (2 at 2.44 and 4 at 2.50 Å) and 6 Ta (2 at 3.19, 2 at 3.33 and 2 at 3.47 Å) [TaS₆ trigonal prism]", "S1": "3 Ta at 2.44 Å", "S2": "1 Ni at 2.42 Å and 3 Ta (1 at 2.47 and 2 at 2.50 Å)"}, "lowest_mixture_of_other_formulas": [{"formula": "NiTa3S6", "space_group": "P6_322", "share_of_atoms": 0.769, "formation_energy_eV_per_atom": -1.151, "structure_is_by_analogy": true}, {"formula": "TaS2", "space_group": "P6_3/mmc", "share_of_atoms": 0.231, "formation_energy_eV_per_atom": -1.2, "structure_is_from": "the Materials Project"}], "energy_above_that_mixture_meV_per_atom": -8}, "structure": {"cell": {"a": 6.658, "c": 12.035}, "sites": [["Ni", "2a", 0, 0, 0], ["Ta", "2b", 0, 0, 0.25], ["Ta", "6h", 0.4929, 0.9858, 0.25], ["S", "4f", "1/3", "2/3", 0.117], ["S", "12k", 0.1672, 0.3344, 0.6216]], "relaxed_in": "r²SCAN", "before_relaxation": {"source": "a guess, made by putting other elements into another crystal's structure, and relaxing or resizing it with learned potentials", "space_group": "P6_3/mmc", "cell": {"a": 6.677, "c": 11.942}, "sites": [["Ni", "2a", 0, 0, 0], ["Ta", "2b", 0, 0, 0.25], ["Ta", "6h", 0.4916, 0.9832, 0.25], ["S", "4f", "1/3", "2/3", 0.1157], ["S", "12k", 0.1678, 0.3356, 0.6212]]}}, "notes_on_the_results": {"notes": ["Through its 6 S, Ni shares faces with 2 Ta, and corners with 12 Ta. Through its 6 S, Ta1 shares faces with 2 Ni, and edges with 6 Ta. Through its 6 S, Ta2 shares edges with 6 Ta, and corners with 4 Ni.", "Learned potentials relaxed some other structures of this formula and put them higher, and DFT didn't calculate them, so one may still be lower. The nearest are in space groups P-3m1 and C2/m, and are estimated to lie about 55 and 95 meV per atom higher.", "The relaxed crystal is itself among the listed phases, one built by analogy with a form of NiNb₄S₈."]}, "run_times": {"relaxation_and_ground_state": ["The learned potential PET-OMat, first guess at the structure, which DFT may not use (26 atoms): 11 s on 4 vCPUs (AMD EPYC).", "r²SCAN single point, 2 runs (26 atoms): 16 s (144 k-points, light settings) and 25 s (32 k-points, spin-polarised) on 4 vCPUs (AMD EPYC).", "r²SCAN single point, 15 runs (spin-polarised): from 8 s (26 atoms, 75 k-points, light settings) to 3.9 min (104 atoms, 64 k-points) on 16 vCPUs, summing to 16 min.", "r²SCAN relaxation, 6 runs (spin-polarised): from 38 s (26 atoms, 144 k-points, 7 steps) to 5.0 min (52 atoms, 54 k-points, 6 steps) on 16 vCPUs, summing to 12 min.", "r²SCAN single point with band energies (26 atoms, 256 k-points, bands at 64 k-points, spin-polarised): 39 s on 16 vCPUs (AMD EPYC).", "r²SCAN single point with density of states (26 atoms, 75 k-points, 600-point k-mesh for the density of states, spin-polarised): 25 s on 16 vCPUs (AMD EPYC).", "r²SCAN+SOC single point with density of states (26 atoms, 75 k-points, 600-point k-mesh for the density of states): 98 s on 16 vCPUs (AMD EPYC).", "Together these used 8.3 vCPU-hours."]}}